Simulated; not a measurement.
{"formula": "CaCuPdF6", "space_group": "P4_2nm", "property": "orbital make-up of the electronic states", "method": {"name": "r²SCAN+U (U = 3 eV on Cu), with Löwdin's projections of the states", "program": "our DFT code", "known_error": "In our tests on eleven compounds of Cr to Ni, VASP's U, which acts on other orbitals than our DFT code's, gave the d states 1 to 9 points more of the valence edge, in one made the lowest empty state another band's, and moved the d states' centre up by up to 0.4 eV and the anion's p down by up to 0.6 in the five where those were compared, while another choice of orbitals often changes a share by 10 to 60% of itself."}, "notes": ["Our DFT code projects the states on free atoms' orbitals, made orthogonal by Löwdin's method, and our own script averages over energy, so counts and shares are approximate.", "A shell's centre is the mean energy of the middle 80% of its filled states, over all its element's atoms, and its marks are the means around their 10% and 90% points. Its count includes its share of the bonds, so a formally empty shell has one too.", "What a shell has below the lowest energy that is counted, as in the 2s bands of N, O and F, is left out, so its count can be short.", "Energies are from the valence-band top, and states are counted down to −12 eV. A shell may have gaps between its marks, so its centre is a mean and needn't be a level. Weight in a distant band can pull a mark far out, and the centre too.", "The U lowers the filled states of the shell that it acts on and raises the empty ones, so these figures depend on its size.", "The shares of the highest filled and the lowest empty state are means over any states that are degenerate with them. Those within 0.3 eV can differ, since a flatter band nearby can outweigh that state.", "The rest of the states lies in shells that aren't named, such as most elements' outer s, or in no orbital, as between the atoms. Most metals' empty p shells aren't projected on, so their neighbours' counts and shares take in part of that weight.", "The empty d shell of Ca is projected on for the shares, and not for the counts.", "The d shell of Ca is wide enough to take in part of the neighbours' states, so its weight in the filled states can be too high.", "The remaining notes are on the crystal's structure and ground state.", "r²SCAN+U can choose the wrong magnetic order, or give one to a crystal that really has none.", "Where Cu is beyond divalent, the gap and the moments can be false: r²SCAN with a U gave both to LaCuO₃, whose films are paramagnetic metals (Wang et al., arXiv:2504.07369, 2025)."], "caution": "The crystal's structure or ground state is in some doubt; see the notes after the results.", "values": {"filled_shells": {"Cu 3d": {"electrons_per_atom": 9.1, "centre_eV": -3.76, "lower_mark_eV": -5.9, "upper_mark_eV": -1.7}, "Pd 4d": {"electrons_per_atom": 8.3, "centre_eV": -1.83, "lower_mark_eV": -5.2, "upper_mark_eV": -0.6}, "F 2p": {"electrons_per_atom": 5.7, "centre_eV": -3.89, "lower_mark_eV": -5.5, "upper_mark_eV": -2.1}}, "shares_within_0.3_eV_of_the_valence_band_top_percent": {"Pd 4d": 47, "F 2p": 41, "Cu 3d": 9, "the rest": 3}, "shares_within_0.3_eV_of_the_conduction_band_bottom_percent": {"Pd 4d": 41, "Cu 3d": 37, "F 2p": 17, "Ca 3d": 1, "the rest": 3}, "shares_of_the_highest_filled_state_percent": {"Pd 4d": 46, "F 2p": 44, "Cu 3d": 7, "the rest": 3}, "shares_of_the_lowest_empty_state_percent": {"Cu 3d": 65, "Pd 4d": 17, "F 2p": 11, "Ca 3d": 1, "the rest": 6}}, "structure": {"cell": {"a": 4.915, "c": 10.122}, "sites": [["Ca", "2a", 0, 0, 0], ["Cu", "2a", 0, 0, 0.334], ["Pd", "2a", 0, 0, 0.6704], ["F", "4c", 0.1842, 0.1842, 0.4971], ["F", "4c", 0.1935, 0.1935, 0.1777], ["F", "4c", 0.2223, 0.2223, 0.8316]], "relaxed_in": "r²SCAN+U (U = 3 eV on Cu)", "starting_structure": "a calculated one from the Alexandria database"}, "ground_state": {"method": "r²SCAN+U", "program": "our DFT code", "energy_above_hull_meV_per_atom": 68, "magnetic_order": "antiferromagnetic"}, "notes_on_the_results": {"notes": ["The remaining notes are on the crystal's structure and ground state.", "The electrons with a U may settle in several states, and this is the lowest that a search found in this cell.", "The crystal has moments on Pd, which has no U, and in our tests on such compounds the gap in r²SCAN+U was typically a third of HSE06's."]}, "run_times": {"this_property": ["Our DFT code, r²SCAN+U single point with density of states, 2 runs (18 atoms, 75 k-points, 726-point k-mesh for the density of states, spin-polarised): 87 to 94 s each on 16 vCPUs (AMD EPYC).", "Of these, the runs added for the analysis of the shells (methods run: r²SCAN+U) used 25 vCPU-minutes.", "Of these, the runs added for the analysis of the band edges (methods run: r²SCAN+U) used 23 vCPU-minutes.", "A calculation may also rest on runs that weren't added for it."]}}